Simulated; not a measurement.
{"formula": "Rb3KAg2H6", "space_group": "P-3m1", "property": "orbital make-up of the electronic states", "method": {"name": "r²SCAN, with Löwdin's projections of the states", "program": "our DFT code", "known_error": "In our tests on 61 crystals, our DFT code and VASP agreed within 0.05 eV on a centre and 1 point on a share nine times in ten, but another choice of orbitals often changes a share by 10 to 60% of itself, and typically moves a centre by 0.1 eV, or by 0.3 for an early metal's d and 0.7 for a metal's p."}, "notes": ["Our DFT code projects the states on free atoms' orbitals, made orthogonal by Löwdin's method, and our own script averages over energy, so counts and shares are approximate.", "A shell's centre is the mean energy of the middle 80% of its filled states, over all its element's atoms, and its marks are the means around their 10% and 90% points. Its count includes its share of the bonds, so a formally empty shell has one too.", "Energies are from the valence-band top, and states are counted down to −12 eV, or −17 for Rb 4p and K 3p. A shell may have gaps between its marks, so its centre is a mean and needn't be a level. Weight in a distant band can pull a mark far out, and the centre too.", "The shares of the highest filled and the lowest empty state are means over any states that are degenerate with them. Those within 0.3 eV can differ, since a flatter band nearby can outweigh that state.", "These states are calculated without spin–orbit coupling, which would split Rb 4p.", "The remaining notes are on the crystal's structure and ground state.", "The gap in r²SCAN is typically 20 to 30% too narrow, by our tests."], "caution": "Some of these results are doubtful; see the notes after them.", "values": {"filled_shells": {"Rb 4p": {"electrons_per_atom": 6.0, "centre_eV": -10.92, "lower_mark_eV": -11.1, "upper_mark_eV": -10.6}, "K 3p": {"electrons_per_atom": 6.0, "centre_eV": -13.33, "lower_mark_eV": -13.4, "upper_mark_eV": -13.3}, "Ag 4d": {"electrons_per_atom": 9.9, "centre_eV": -3.12, "lower_mark_eV": -4.0, "upper_mark_eV": -1.3}, "H 1s": {"electrons_per_atom": 1.5, "centre_eV": -1.83, "lower_mark_eV": -4.1, "upper_mark_eV": -0.1}}, "shares_within_0.3_eV_of_the_valence_band_top_percent": {"H 1s": 66, "Ag 4d": 24, "the rest": 10}, "shares_within_0.3_eV_of_the_conduction_band_bottom_percent": {"H 1s": 7, "Ag 4d": 1, "the rest": 93}, "shares_of_the_highest_filled_state_percent": {"H 1s": 69, "Ag 4d": 25, "the rest": 6}, "shares_of_the_lowest_empty_state_percent": {"H 1s": 1, "the rest": 99}}, "structure": {"cell": {"a": 6.498, "c": 7.563}, "sites": [["Rb", "1a", 0, 0, 0], ["Rb", "2d", "1/3", "2/3", 0.2824], ["K", "1b", 0, 0, 0.5], ["Ag", "2d", "1/3", "2/3", 0.7386], ["H", "6i", 0.1767, 0.8233, 0.7341]], "relaxed_in": "r²SCAN", "starting_structure": "a calculated one from the Alexandria database"}, "ground_state": {"method": "r²SCAN", "program": "our DFT code", "energy_above_hull_meV_per_atom": 19, "magnetic_order": "none"}, "notes_on_the_results": {"notes": ["The highest energy at which Rb 4p holds most of the states is −10.61 eV, and the next band begins 6.10 eV above that. The highest energy at which K 3p holds most of the states is −13.26 eV, and the next band begins 2.10 eV above that.", "The rest of the states lies in shells that aren't named, such as most elements' outer s, or in no orbital, as between the atoms. At the conduction-band bottom it is so large that the named shells are a poor description. Most metals' empty p shells aren't projected on, so their neighbours' counts and shares take in part of that weight."]}, "run_times": {"this_property": ["Our DFT code, r²SCAN single point with density of states (12 atoms, 100 k-points, 800-point k-mesh for the density of states): 10 s on 16 vCPUs (Intel Xeon)."]}}